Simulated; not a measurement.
{"formula": "YCrTiO5", "space_group": "Pbam", "property": "band gap and magnetic moments under pressure", "method": {"name": "r²SCAN+U (U = 1 eV on Cr and 1.4 eV on Ti), from cells of slightly less and more volume with the shape and atoms relaxed, at 0 K", "program": "dft", "known_error": "In our tests of r²SCAN on nine mostly stiff crystals without moments, the gap's dE/d ln V was on average 1.0 eV from the measured one and its dE/dP 7 meV per GPa, though a soft crystal's error per GPa can be many times that, and those tests say nothing of a magnet's slopes."}, "notes": ["The remaining notes are on the crystal's structure and ground state.", "In our tests on oxides, the gap in r²SCAN with a U missed measured ones by 0.5 eV on average, and was about as often too wide as too narrow.", "r²SCAN+U can choose the wrong magnetic order, or give one to a crystal that really has none."], "caution": "Some of these results are doubtful; see the notes after them.", "values": {"gap_slope_with_pressure_meV_per_GPa": -5.0, "gap_slope_with_log_volume_eV": 0.85, "least_direct_gap_slope_with_log_volume_eV": 0.85, "log_moment_slope_with_log_volume": 0.17, "hydrostatic_bulk_modulus_GPa": 172}, "structure": {"cell": {"a": 7.393, "b": 8.529, "c": 5.763}, "sites": [["Y", "4g", 0.1398, 0.3298, 0], ["Cr", "4e", 0, 0, 0.2448], ["Ti", "4h", 0.1184, 0.647, 0.5], ["O", "4f", 0, 0.5, 0.2787], ["O", "4g", 0.1674, 0.0603, 0], ["O", "4h", 0.1563, 0.078, 0.5], ["O", "8i", 0.1105, 0.7894, 0.2468]], "relaxed_in": "r²SCAN+U (U = 1 eV on Cr and 1.4 eV on Ti)", "starting_structure": "a guess, made by putting other elements into another crystal's structure, and relaxing or resizing it with learned potentials"}, "ground_state": {"method": "r²SCAN+U", "program": "dft", "energy_above_hull_meV_per_atom": 0, "band_gap_eV": 2.74, "magnetic_order": "antiferromagnetic"}, "notes_on_the_results": {"notes": ["With 2% less and more volume (steps of 0.02 in ln V), and the shape and atoms relaxed, in the same magnetic order, the pressure changes by +3.56 and −3.30 GPa, which is a bulk modulus of 172 GPa. Each 1% of volume changes a by 0.56%, b by 0.22% and c by 0.22%.", "The r²SCAN+U gap changes by −17 meV when squeezed and by +17 meV when stretched, so dE/d ln V is 0.85 eV and dE/dP is −5.0 meV per GPa.", "The gap stays direct, so the least direct gap has nearly the same slope.", "The integral of the spin density's size, which is 0.38 μB per atom, changes by −0.35% when squeezed and by +0.34% when stretched, so d ln m/d ln V is 0.17.", "A slope of under 1 eV in the volume is within the method's error, so even its sign is unsure."]}, "run_times": {"this_property": ["r²SCAN+U relaxation in a fixed cell, 6 runs (32 atoms, 120 k-points, spin-polarised): from 65 s (2 steps) to 2.9 min (6 steps) on 16 vCPUs (AMD EPYC), summing to 11 min.", "r²SCAN+U single point with band energies, 3 runs (32 atoms, 120 k-points, spin-polarised): from 57 s (bands at 28 k-points) to 69 s (bands at 46 k-points) on 16 vCPUs (AMD EPYC), summing to 3.1 min.", "Together these used 3.8 vCPU-hours."]}}